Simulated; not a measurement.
{"formula": "BaCaLaSbO6", "space_group": "P-1", "property": "electronic permittivity and Born charges", "method": {"name": "HSE06 perturbation theory, with the ions held, on the structure from r²SCAN", "program": "dft", "known_error": "In our tests of HSE06 on 19 crystals without moments, the electronic permittivity was typically 2% from the measured one, and at worst 35% too low."}, "notes": ["The indices and the reflectance, at normal incidence, hold well below the gap and above the vibrations, and the polarisability is by Clausius and Mossotti's relation. A single permittivity is a mean over directions, and the single index and the reflectance follow from the mean electronic permittivity. The principal indices are listed lowest first, and the birefringence is their spread.", "Tensors have x along a and y in the plane of a and b, and a Born tensor is that of the atom at its site's listed position, with a row for each direction of the field. An element's sites are numbered in the structure's order.", "The structure's stability wasn't tested in HSE06.", "The values leave out spin–orbit coupling.", "The remaining notes are on the crystal's structure and ground state.", "The gap in r²SCAN is typically 20 to 30% too narrow, by our tests."], "structure": {"cell": {"a": 5.957, "b": 5.987, "c": 8.541, "alpha": 90.33, "beta": 90.42, "gamma": 90.24}, "sites": [["Ba", "2i", 0.0082, 0.5271, 0.75], ["Ca", "2i", 0.4984, 0.9698, 0.2452], ["La", "1a", 0, 0, 0], ["La", "1h", 0.5, 0.5, 0.5], ["Sb", "1b", 0, 0, 0.5], ["Sb", "1e", 0.5, 0.5, 0], ["O", "2i", 0.1009, 0.9871, 0.2741], ["O", "2i", 0.1787, 0.2767, 0.5256], ["O", "2i", 0.2218, 0.3202, 0.9846], ["O", "2i", 0.2752, 0.8256, 0.5644], ["O", "2i", 0.3323, 0.7823, 0.9431], ["O", "2i", 0.4473, 0.5695, 0.2269]], "relaxed_in": "r²SCAN", "starting_structure": "a calculated one from the Alexandria database"}, "values": {"electronic_permittivity": 3.72, "refractive_index": 1.93, "principal_refractive_indices": [1.916, 1.928, 1.942], "birefringence": 0.026, "reflectance_below_the_gap": 0.101, "electronic_polarisability_Å3_per_formula_unit": 17.3, "electronic_permittivity_tensor": [[3.73, 0.05, -0.01], [0.05, 3.72, 0], [-0.01, 0, 3.72]], "born_charges_e": [{"site": "Ba", "mean": 2.65, "tensor": [[2.59, -0.08, -0.03], [-0.1, 2.54, 0.01], [-0.03, -0.02, 2.81]]}, {"site": "Ca", "mean": 2.47, "tensor": [[2.53, 0.24, 0.03], [0.22, 2.52, 0.02], [0, 0.02, 2.37]]}, {"site": "La1", "mean": 4.28, "tensor": [[4.18, 0.38, -0.18], [-0.02, 4.49, 0.19], [0.31, 0.03, 4.17]]}, {"site": "La2", "mean": 4.3, "tensor": [[4.52, -0.05, -0.38], [0.32, 4.09, 0.02], [-0.01, -0.28, 4.28]]}, {"site": "Sb1", "mean": 4.96, "tensor": [[4.76, 0.17, 0.26], [-0.18, 5.12, -0.24], [-0.27, -0.02, 4.99]]}, {"site": "Sb2", "mean": 4.99, "tensor": [[5.09, -0.28, 0.23], [0.16, 4.89, -0.11], [-0.1, 0.23, 4.98]]}, {"site": "O1", "mean": -2.37, "tensor": [[-1.91, 0.03, 0.12], [0.09, -1.9, 0.01], [0.1, 0, -3.31]]}, {"site": "O2", "mean": -2.44, "tensor": [[-2.59, -0.73, -0.03], [-0.81, -2.74, -0.09], [0.03, -0.15, -1.99]]}, {"site": "O3", "mean": -2.46, "tensor": [[-2.71, -0.82, 0], [-0.75, -2.67, 0.1], [0.02, 0.05, -1.99]]}, {"site": "O4", "mean": -2.35, "tensor": [[-2.62, 0.62, -0.08], [0.64, -2.56, -0.03], [-0.06, 0.03, -1.87]]}, {"site": "O5", "mean": -2.36, "tensor": [[-2.55, 0.64, -0.03], [0.65, -2.67, 0.1], [-0.05, 0.11, -1.87]]}, {"site": "O6", "mean": -2.39, "tensor": [[-2.01, -0.01, 0.06], [-0.08, -1.81, -0.04], [0.05, -0.02, -3.35]]}]}, "ground_state": {"method": "r²SCAN", "program": "dft", "energy_above_hull_meV_per_atom": 75, "magnetic_order": "none"}, "run_times": {"this_property": ["HSE06 single point (20 atoms, 8 k-points): 21 s on 16 vCPUs (Intel Xeon).", "HSE06 DFPT permittivity and Born charges with their ground state (20 atoms, 8 k-points, further k-points of its own for the field's response): 2.5 min on 16 vCPUs (Intel Xeon).", "Together these used 46 vCPU-minutes."]}}